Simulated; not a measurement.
{"formula": "LaMgPdSn2", "space_group": "I-4m2", "property": "relaxed structure and formation energy", "method": {"name": "r²SCAN", "program": "dft", "known_error": "On alloys and other crystals with few anions or none in our tests, it missed measured formation enthalpies by 0.05 eV per atom and volumes by 1.5% on average. Its competing phases and elements may have used any of our builds. Put on one zero, their energies agreed within 0.13 meV per atom in nine of ten, but about one magnetic run in fifty ended in another state."}, "notes": ["A learned potential took the relaxation's first steps, and DFT finished it. No distortion of lower symmetry was looked for, except any that an order of spins or orbitals brings, so the crystal may be unstable against one.", "The values with spin–orbit coupling rest on a further run, with no atom moved. All the others leave it out.", "The hull is built from a list of measured and predicted phases of these elements, in the same method. Most of those were relaxed by a learned potential and then loosely by DFT, which in a few left the potential's cell as it was.", "In our tests the cohesive energies of 22 transition metals missed by 0.4 eV per atom on average, and a compound carries its elements' errors in proportion.", "The states at the Fermi level are averaged over about 0.1 eV.", "Our list of phases has no other structure of this formula, so none was compared.", "r²SCAN puts grey tin, the reference for Sn, about 0.1 eV per atom too far below white tin, the metal (against the real difference in Mehl et al., arXiv:2010.07168). So a metal's formation energy can be about 0.1 eV too high for each Sn atom, as our fit to measured intermetallics also finds, with a wide scatter. That changes its energy above the hull only where elemental Sn is a competing phase."], "values": {"formation_energy_eV_per_atom": -0.724, "energy_above_hull_meV_per_atom": 23, "cohesive_energy_eV_per_atom": 3.98, "band_gap_eV": 0.0, "states_at_fermi_level_per_eV_per_atom": 0.26, "unenhanced_sommerfeld_coefficient_mJ_per_K2_per_mol_of_atoms": 0.62, "density_g_per_cm3": 6.98, "volume_Å3_per_atom": 24.12, "magnetic_order": "none", "formation_energy_with_spin_orbit_eV_per_atom": -0.724, "band_gap_with_spin_orbit_eV": 0.0, "states_at_fermi_level_with_spin_orbit_per_eV_per_atom": 0.26, "dimensions_of_bonding": 3, "is_polar": false, "nearest_neighbours_Å": {"Mg–Sn": 2.75, "Pd–Sn": 2.75, "La–Sn": 3.46}, "neighbours": {"La": "8 Sn at 3.46 Å, 4 Mg at 3.75 Å and 4 Pd at 3.75 Å", "Mg": "4 Sn at 2.75 Å, 4 Pd at 3.17 Å and 4 La at 3.75 Å", "Pd": "4 Sn at 2.75 Å, 4 Mg at 3.17 Å and 4 La at 3.75 Å", "Sn": "2 Mg at 2.75 Å, 2 Pd at 2.75 Å, 1 Sn at 2.81 Å and 4 La at 3.46 Å"}, "lowest_mixture_of_other_formulas": [{"formula": "LaPdSn2", "space_group": "Cmcm", "share_of_atoms": 0.4, "formation_energy_eV_per_atom": -0.85, "structure_is_from": "the Materials Project"}, {"formula": "La4Mg5Sn6", "space_group": "Cmc2_1", "share_of_atoms": 0.375, "formation_energy_eV_per_atom": -0.69, "structure_is_from": "Alexandria"}, {"formula": "Mg2Pd3Sn2", "space_group": "R3m", "share_of_atoms": 0.175, "formation_energy_eV_per_atom": -0.64, "structure_is_from": "OQMD"}, {"formula": "MgPd", "space_group": "Pm-3m", "share_of_atoms": 0.05, "formation_energy_eV_per_atom": -0.717, "structure_is_from": "the Materials Project"}], "energy_above_that_mixture_meV_per_atom": 23}, "structure": {"cell": {"a": 4.477, "c": 12.032}, "sites": [["La", "2a", 0, 0, 0], ["Mg", "2c", 0, 0.5, 0.25], ["Pd", "2d", 0, 0.5, 0.75], ["Sn", "4e", 0, 0, 0.3833]], "relaxed_in": "r²SCAN", "before_relaxation": {"source": "a calculated one from the Alexandria database", "space_group": "I-4m2", "cell": {"a": 4.479, "c": 12.143}, "sites": [["La", "2a", 0, 0, 0], ["Mg", "2c", 0, 0.5, 0.25], ["Pd", "2d", 0, 0.5, 0.75], ["Sn", "4e", 0, 0, 0.384]]}}, "notes_on_the_results": {"notes": ["The formation energy is relative to double hcp La, hcp Mg, fcc Pd (ferromagnetic in r²SCAN, unlike the real metal; the moments lower that metal by about 10 meV per Pd atom) and grey Sn.", "No lower state came from starting with parallel spins."]}, "run_times": {"relaxation_and_ground_state": ["The learned potential PET-MAD, first guess at the structure, which DFT may not use (5 atoms): 15 s on 4 vCPUs (AMD EPYC).", "r²SCAN single point, 5 runs (5 atoms): from 9 s (75 k-points, spin-polarised) to 20 s (800 k-points) on 4 vCPUs (AMD EPYC), summing to 69 s.", "r²SCAN relaxation (5 atoms, 288 k-points, 5 steps): 16 s on 4 vCPUs (AMD EPYC).", "r²SCAN single point with band energies (5 atoms, 400 k-points, bands at 172 k-points): 17 s on 4 vCPUs (AMD EPYC).", "r²SCAN single point with density of states (5 atoms, 147 k-points, 1,176-point k-mesh for the density of states): 14 s on 4 vCPUs (AMD EPYC).", "r²SCAN+SOC single point with density of states (5 atoms, 147 k-points, 1,176-point k-mesh for the density of states): 14 s on 16 vCPUs (AMD EPYC).", "Together these used 12 vCPU-minutes."]}}